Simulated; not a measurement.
{"formula": "Ti2MnNiIr2Ga2", "space_group": "P-4m2", "property": "Mössbauer parameters", "of": {"nucleus": "193Ir"}, "method": {"name": "r²SCAN", "program": "dft", "known_error": "These runs use the DFT code's usual PAW data, as the ground state did."}, "notes": ["The hyperfine field rests on the calculated magnetic order, leaves out its orbital and dipolar parts, which can be as large, and isn't given as a value. It has hardly been tested at this nucleus, and may be several times off.", "Spin–orbit coupling is left out, which can move the gradients at and beside Ir. In our tests it moved some heavy elements' by next to nothing, and Bi's in Bi₂Se₃ by over half.", "The gradients are those of the magnetic state, whose order, uneven filling of the orbitals or slight distortion can give a site a gradient or an asymmetry that the structure's symmetry forbids.", "The remaining notes are on the crystal's structure and ground state.", "r²SCAN can give a metal moments that are too large, or that the real one lacks, and can choose the wrong order."], "caution": "The crystal's structure or ground state is in some doubt; see the notes after the results.", "structure": {"cell": {"a": 4.011, "c": 6.924}, "sites": [["Ti", "2g", 0, 0.5, 0.2606], ["Mn", "1a", 0, 0, 0], ["Ni", "1c", 0.5, 0.5, 0.5], ["Ir", "1b", 0.5, 0.5, 0], ["Ir", "1d", 0, 0, 0.5], ["Ga", "2g", 0, 0.5, 0.7435]], "relaxed_in": "r²SCAN", "starting_structure": "a calculated one from the Open Quantum Materials Database"}, "values": {"sites": {"Ir1": {"isomer_shift_mm_per_s": 0.53, "quadrupole_splitting_mm_per_s": 0.9, "Vzz_1e21_V_per_m2": 5.81, "asymmetry": 0, "Vzz_axis": "along c", "contact_hyperfine_field_T": null}, "Ir2": {"isomer_shift_mm_per_s": 0.83, "quadrupole_splitting_mm_per_s": -0.69, "Vzz_1e21_V_per_m2": -4.46, "asymmetry": 0, "Vzz_axis": "along c", "contact_hyperfine_field_T": null}}, "mean_isomer_shift_mm_per_s": 0.68}, "ground_state": {"method": "r²SCAN", "program": "dft", "energy_above_hull_meV_per_atom": 44, "magnetic_order": "ferrimagnetic"}, "notes_on_the_results": {"notes": ["The parameters are for atoms at rest. Velocities are for the γ ray of 73 keV. The splitting has the sign of eQVzz, for the ground level's tabulated quadrupole moment Q of +751 mb (Stone, IAEA, INDC(NDS)-0833, 2021). A site's number counts its element's sites in the structure's order.", "At Ir1 the calculation gives a contact hyperfine field of −66.6 T, counted as positive along the crystal's net spin moment.", "At Ir2 the calculation gives a contact hyperfine field of −16.7 T, counted as positive along the crystal's net spin moment.", "By Löwdin's projections in the DFT code, Ir1's d orbitals hold 8.06 electrons, and dxy + dx²−y² − (dxz + dyz)/2 − dz² is +0.02, with z along the axis of Vzz; Ir2's d orbitals hold 8.04 electrons, and dxy + dx²−y² − (dxz + dyz)/2 − dz² is −0.01, with z along the axis of Vzz. These counts move charge from anions to cations, so they compare only between sites with like neighbours, and to about 0.03 electron. A positive imbalance makes Vzz more positive, but uneven p orbitals, which aren't counted, often outweigh it.", "The isomer shift is against Ir metal, from the density at the nucleus by a straight line that is fitted to the measured shifts of 7 sites. So few sites make the known error itself unsure, and five of them are complex ions, which we calculated in salts of our own choice.", "The remaining notes are on the crystal's structure and ground state.", "The crystal's relaxation moved far from the starting structure."]}, "run_times": {"this_property": ["r²SCAN single point with electric field gradients (8 atoms, 3,584 k-points, spin-polarised): 44 s on 16 vCPUs (Intel Xeon).", "r²SCAN single point with electric field gradients on a coarser k-mesh as a check (8 atoms, 1,690 k-points, spin-polarised): 6.5 min on 4 vCPUs (Intel Xeon).", "r²SCAN single point (8 atoms, 720 k-points, spin-polarised): 1.8 min on 4 vCPUs (AMD EPYC).", "Together these used 45 vCPU-minutes."]}}